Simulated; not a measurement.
{"formula": "SrCa2Te3", "space_group": "Immm", "property": "point defect", "of": {"defect": "La on Ca's site"}, "method": {"name": "DD-RSH-CAM supercell at one k-point, with the atoms held where r²SCAN+rVV10 left them after a search in PBEsol, and corrected for its size", "program": "VASP 6.6.1, with our DFT code for the band gap and the permittivities, and pydefect 0.10.1 for the correction", "known_error": "Seventeen donors' levels were 0.19 eV from measured ones on average, but the six deeper than 0.1 eV were 0.4 off and the worst 1.7."}, "notes": ["Charges from +1 to −3 were calculated, in a supercell of 48 atoms whose images lie 11.2 Å apart. There, at one mean-value k-point, away from Γ, VASP relaxed 19 defect structures with PBEsol, and then, with r²SCAN+rVV10, the best at each charge that the defect held. A relaxation stops, often at its first step in the second functional, once it is predicted to gain under 4 meV more in the first or 8 meV in the second, and that gain is counted. One that runs out of steps may have up to 50 meV left. The size correction (after Kumagai and Oba) uses a static permittivity of 11.0 to 11.6 by axis.", "The remaining notes are on the crystal's structure and ground state.", "The gap in r²SCAN+rVV10 is typically 20 to 30% too narrow, by our tests.", "With spin–orbit coupling a gap in r²SCAN+rVV10 is usually too narrow, so it needn't be nearer the real one than the gap without."], "caution": "Some of these results are doubtful; see the notes after them.", "values": {"stable_charges": null, "transition_levels": null}, "structure": {"cell": {"a": 4.561, "b": 6.472, "c": 13.688}, "sites": [["Sr", "2a", 0, 0, 0], ["Ca", "4i", 0, 0, 0.3345], ["Te", "2d", 0.5, 0, 0.5], ["Te", "4j", 0.5, 0, 0.1738]], "relaxed_in": "r²SCAN+rVV10", "starting_structure": "a calculated one from the Alexandria database"}, "ground_state": {"method": "r²SCAN+rVV10", "program": "our DFT code", "energy_above_hull_meV_per_atom": 11, "magnetic_order": "none"}, "notes_on_the_results": {"notes": ["VASP then ran DD-RSH-CAM on four of the defect's structures and on the perfect cell, with the atoms held. Those are the states that were stable in r²SCAN or might become so, with any other spin that lay lowest in PBEsol but that neither of the two could hold, and the hybrid hasn't tested any other charge. The valence-band top is the perfect cell's highest level, moved by r²SCAN's step from its k-point to the true top, and the gap of 2.8 eV is DD-RSH-CAM's by our DFT code. These values leave out spin–orbit coupling, which narrows the ground state's gap by 0.27 eV. DD-RSH-CAM's share of exact exchange falls from 100% at short range to 17% at long range, which is the inverse of the crystal's electronic permittivity, and is half way between at 0.4 Å.", "Its levels in DD-RSH-CAM aren't settled, since at a charge of 0 and −1 a carrier has a wide orbital, which in so small a cell gains up to 0.3 eV too much by exchange with itself.", "Counting from the valence-band top, the study from r²SCAN+rVV10's energies, in HSE06's gap of 2.3 eV, has (+1/0) at 2.21 eV. That puts (+1/0) 0.12 eV below HSE06's conduction-band bottom. Not all of that study's levels are settled.", "These further numbers aren't settled. By DD-RSH-CAM's own states, at +1, 0, −1 and −2, (+1/0) lies 0.38 eV below the conduction-band bottom, and (0/−1) lies 0.05 eV below the conduction-band bottom. The energy of so spread an electron depends on the cell. At its one k-point, the perfect crystal's lowest empty level lies 0.30 eV above the conduction-band bottom, and the electron gains up to 0.27 eV by exchange with itself."]}, "run_times": {"this_property": ["Our DFT code, r²SCAN DFPT permittivity and Born charges with their ground state (6 atoms, 72 k-points, further k-points of its own for the field's response): 48 s on 4 vCPUs (AMD EPYC).", "Our DFT code, RPA@r²SCAN dielectric matrix at one q-point with its ground state (6 atoms, 4 k-points, 843 empty bands, 150 eV screening cutoff): 10 s on 16 vCPUs (AMD EPYC).", "Our DFT code, DD-RSH-CAM single point (6 atoms, 48 k-points): 40 s on 16 vCPUs (Intel Xeon).", "Our DFT code, DD-RSH-CAM's screened stand-in single point with band energies (6 atoms, 48 k-points, bands at 2 k-points): 74 s on 16 vCPUs (Intel Xeon).", "Our DFT code, r²SCAN single point, 2 runs (6 atoms): 6 s (48 k-points) and 11 s (192 k-points) on 4 vCPUs (AMD EPYC).", "Our DFT code, r²SCAN single point with band energies, 3 runs (6 atoms, 48 k-points): from 11 s (bands at 18 k-points) to 15 s (bands at 38 k-points) on 4 vCPUs (AMD EPYC), summing to 39 s.", "Our DFT code, HSE06 single point with band energies (6 atoms, 48 k-points, bands at 2 k-points): 47 s on 16 vCPUs (Intel Xeon).", "Our DFT code, r²SCAN single point with band energies (6 atoms, 135 k-points, bands at 4 k-points): 7 s on 4 vCPUs (Intel Xeon).", "Our DFT code, r²SCAN DFPT Γ-point phonons, permittivity and Born charges with their ground state (6 atoms, 72 k-points, further k-points of its own for the field's response): 32 s on 16 vCPUs (Intel Xeon).", "pydefect, finite-size charge corrections, 23 runs: 1 to 3 s each on 4 vCPUs (AMD EPYC), summing to 55 s.", "Its runs, timed or not, include those on the perfect crystal, and the semilocal search for the defect's structures."]}}